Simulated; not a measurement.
{"material": "WSeS on PdS₂", "family": "stacked monolayers of transition-metal dichalcogenides", "design": {"first": "PdS2", "second": "WSeS"}, "what": "The band offsets of one monolayer on another. The barrier for an electron is the second sheet's conduction edge less the first's, and for a hole the first's valence edge less the second's. Where a sheet's two faces are of different elements, the one named last faces the other sheet. A polar sheet's free structure may be given either way up. No sheet's stability was tested. Structures are Cartesian, in Å.", "method": "Each free sheet is relaxed in r²SCAN+rVV10 within its structure type, after a rough relaxation in PBEsol. Its band edges against the vacuum are HSE06's, with r²SCAN's shift by spin–orbit coupling. A slightly strained common cell, relaxed in r²SCAN+rVV10, adds the dipole that joining makes. It stands for a twisted or incommensurate stack, on which the spacing and binding depend. The sheets' mixing of states and screening of each other are left out, as are excitons, and an alloy is one ordered cell. All is in VASP, without spin polarisation.", "check_against_measurements": {"summary": "Five measured barriers for electrons, all between dichalcogenides of Mo, W or Pt, were missed by 0.07 eV on average, and the difference between two that share a sheet by 0.13 eV, against 0.29 for predicting no change. Three are differences of excitons' energies that neglect their binding, so are probably too small (Baranowski 2017, Catanzaro 2023, Zhao 2024), one is converted from a valence offset (Li 2021, with Goryca 2019's gaps), and the only one from tunnelling spectra was missed by 0.26 eV (Zhang 2025). No polar sheet, no sheet of Zr, Hf or Pd, and no gap or binding energy was checked.", "properties": {"barrier for electrons": {"bar": "missed, with only five measured junctions and four independent changes, where it asks for six of each (their error in a change was 0.13 eV, against 0.29 for predicting none)", "least_change_taken_as_resolved": "0.3 eV"}}, "failed": {"barrier for holes": "an error in a change of 1.12 eV, against a bar of 0.35 and 1.07 for predicting no change, mostly through three doubtful measurements among nine"}}, "caution": "Some of these results are doubtful; see the notes after them.", "first": {"name": "PdS2", "formula": "PdS2", "structure_type": "pentagons, like PdSe₂", "edges_against_the_facing_vacuum_eV": {"r2SCAN": {"valence": -5.717, "conduction": -4.298}, "HSE06": {"valence": -6.219, "conduction": -3.982}, "HSE06_with_spin_orbit_shift": {"valence": -6.212, "conduction": -3.998}}, "edges_in_this_cell's_zone": ["0.41 Å⁻¹ from Γ", "0.81 Å⁻¹ from Γ"], "gap_eV": 2.214, "least_direct_gap_eV": 2.674, "vacuum_rise_from_far_to_facing_side_eV": -0.0, "before_relaxing": {"symbols": ["Pd", "Pd", "S", "S", "S", "S"], "cell": [[5.4168, 0.0, 0.0], [0.0, 5.5388, 0.0], [0.0, 0.0, 15.3176]], "positions": [[0.0, 0.0, 7.6588], [2.7084, 2.7694, 7.6588], [2.112552, -0.636962, 7.0], [-2.112552, 0.636962, 8.3176], [0.595848, 2.132438, 7.0], [-0.595848, -2.132438, 8.3176]]}, "relaxed": {"symbols": ["Pd", "Pd", "S", "S", "S", "S"], "cell": [[5.40475, 0.0, 0.0], [0.0, 5.522563, 0.0], [0.0, 0.0, 15.2937]], "positions": [[0.0, 0.0, 7.64685], [2.702375, 2.761282, 7.64685], [2.150235, 4.914822, 7.0], [3.254515, 0.607741, 8.2937], [0.55214, 2.15354, 7.0], [4.85261, 3.369023, 8.2937]]}}, "second": {"name": "WSeS", "formula": "WSeS", "structure_type": "trigonal prisms, like MoS₂", "edges_against_the_facing_vacuum_eV": {"r2SCAN": {"valence": -5.966, "conduction": -4.127}, "HSE06": {"valence": -6.168, "conduction": -3.981}, "HSE06_with_spin_orbit_shift": {"valence": -5.938, "conduction": -4.034}}, "edges_in_this_cell's_zone": ["K", "K"], "gap_eV": 1.904, "least_direct_gap_eV": 1.904, "vacuum_rise_from_far_to_facing_side_eV": 0.709, "before_relaxing": {"symbols": ["S", "W", "Se"], "cell": [[3.1702, 0.0, 0.0], [-1.5851, 2.745474, 0.0], [0.0, 0.0, 17.387262]], "positions": [[0.0, 1.830316, 7.0], [0.0, 0.0, 8.583144], [0.0, 1.830316, 10.387262]]}, "relaxed": {"symbols": ["S", "W", "Se"], "cell": [[3.237731, 0.0, 0.0], [-1.618866, 2.803957, 0.0], [0.0, 0.0, 17.230382]], "positions": [[-0.0, 1.869305, 7.0], [-0.0, 0.0, 8.529773], [-0.0, 1.869305, 10.230382]]}}, "alignment": "type I, with both carriers lowest in WSeS", "barriers_from_first_into_second_eV": {"electron": -0.002, "hole": -0.309}, "stack": {"principal_strains": [[0.0206, -0.0197], [0.0209, -0.0194]], "spacing_A": 3.247, "rigid_binding_meV_per_A2": 16.54, "rise_of_second_sheet_by_the_dipole_eV": 0.035, "before_relaxing": {"symbols": ["Pd", "Pd", "S", "S", "S", "S", "Pd", "Pd", "S", "S", "S", "S", "Pd", "Pd", "S", "S", "S", "S", "Pd", "Pd", "S", "S", "S", "S", "Pd", "Pd", "S", "S", "S", "S", "Pd", "Pd", "S", "S", "S", "S", "Pd", "Pd", "S", "S", "S", "S", "S", "W", "Se", "S", "W", "Se", "S", "W", "Se", "S", "W", "Se", "S", "W", "Se", "S", "W", "Se", "S", "W", "Se", "S", "W", "Se", "S", "W", "Se", "S", "W", "Se", "S", "W", "Se", "S", "W", "Se", "S", "W", "Se", "S", "W", "Se", "S", "W", "Se", "S", "W", "Se", "S", "W", "Se", "S", "W", "Se", "S", "W", "Se", "S", "W", "Se", "S", "W", "Se", "S", "W", "Se", "S", "W", "Se"], "cell": [[11.908437, 0.0, 0.0], [2.489021, 17.553903, 0.0], [0.0, 0.0, 21.926082]], "positions": [[11.985104, 12.538502, 7.64685], [8.404906, 11.284652, 7.64685], [7.949253, 9.072699, 7.0], [8.860559, 13.496606, 8.2937], [10.559347, 10.838914, 7.0], [6.250465, 11.73039, 8.2937], [9.572749, 7.523101, 7.64685], [5.992552, 6.269251, 7.64685], [5.536899, 4.057298, 7.0], [6.448205, 8.481205, 8.2937], [8.146993, 5.823513, 7.0], [3.838111, 6.714989, 8.2937], [7.160395, 2.5077, 7.64685], [3.580197, 1.25385, 7.64685], [5.613565, 16.5958, 7.0], [4.035851, 3.465804, 8.2937], [5.734639, 0.808112, 7.0], [1.425756, 1.699588, 8.2937], [7.237062, 15.046203, 7.64685], [3.656864, 13.792352, 7.64685], [3.201211, 11.580399, 7.0], [4.112518, 16.004306, 8.2937], [5.811306, 13.346615, 7.0], [13.41086, 14.238091, 8.2937], [4.824708, 10.030802, 7.64685], [1.24451, 8.776951, 7.64685], [12.697294, 6.564998, 7.0], [1.700164, 10.988905, 8.2937], [3.398952, 8.331214, 7.0], [10.998506, 9.22269, 8.2937], [2.412354, 5.015401, 7.64685], [10.740593, 3.76155, 7.64685], [10.28494, 1.549597, 7.0], [11.196246, 5.973504, 8.2937], [0.986598, 3.315813, 7.0], [8.586152, 4.207289, 8.2937], [0.0, 0.0, 7.64685], [10.81726, 16.300053, 7.64685], [10.361607, 14.0881, 7.0], [8.783892, 0.958103, 8.2937], [12.971701, 15.854315, 7.0], [8.662819, 16.745791, 8.2937], [11.930525, 15.179859, 11.6957], [11.492691, 16.96069, 13.225473], [11.930525, 15.179859, 14.926082], [2.286224, 12.89022, 11.6957], [13.756826, 14.671051, 13.225473], [2.286224, 12.89022, 14.926082], [8.715758, 14.416646, 11.6957], [8.277924, 16.197477, 13.225473], [8.715758, 14.416646, 14.926082], [10.979894, 12.127006, 11.6957], [10.542059, 13.907838, 13.225473], [10.979894, 12.127006, 14.926082], [13.244029, 9.837367, 11.6957], [12.806195, 11.618198, 13.225473], [13.244029, 9.837367, 14.926082], [5.500991, 13.653433, 11.6957], [5.063157, 15.434264, 13.225473], [5.500991, 13.653433, 14.926082], [7.765127, 11.363793, 11.6957], [7.327292, 13.144624, 13.225473], [7.765127, 11.363793, 14.926082], [10.029262, 9.074154, 11.6957], [9.591428, 10.854985, 13.225473], [10.029262, 9.074154, 14.926082], [12.293398, 6.784514, 11.6957], [11.855564, 8.565345, 13.225473], [12.293398, 6.784514, 14.926082], [4.55036, 10.60058, 11.6957], [4.112525, 12.381411, 13.225473], [4.55036, 10.60058, 14.926082], [6.814495, 8.31094, 11.6957], [6.376661, 10.091772, 13.225473], [6.814495, 8.31094, 14.926082], [9.078631, 6.021301, 11.6957], [8.640797, 7.802132, 13.225473], [9.078631, 6.021301, 14.926082], [11.342767, 3.731661, 11.6957], [10.904932, 5.512492, 13.225473], [11.342767, 3.731661, 14.926082], [3.599728, 7.547727, 11.6957], [3.161894, 9.328558, 13.225473], [3.599728, 7.547727, 14.926082], [5.863864, 5.258088, 11.6957], [5.42603, 7.038919, 13.225473], [5.863864, 5.258088, 14.926082], [8.128, 2.968448, 11.6957], [7.690165, 4.749279, 13.225473], [8.128, 2.968448, 14.926082], [10.392136, 0.678808, 11.6957], [9.954301, 2.45964, 13.225473], [10.392136, 0.678808, 14.926082], [2.649097, 4.494874, 11.6957], [2.211263, 6.275706, 13.225473], [2.649097, 4.494874, 14.926082], [4.913233, 2.205235, 11.6957], [4.475398, 3.986066, 13.225473], [4.913233, 2.205235, 14.926082], [9.666389, 17.469499, 11.6957], [6.739534, 1.696426, 13.225473], [9.666389, 17.469499, 14.926082], [1.698466, 1.442022, 11.6957], [1.260631, 3.222853, 13.225473], [1.698466, 1.442022, 14.926082], [6.451622, 16.706286, 11.6957], [3.524767, 0.933213, 13.225473], [6.451622, 16.706286, 14.926082], [3.236855, 15.943072, 11.6957], [0.31, 0.17, 13.225473], [3.236855, 15.943072, 14.926082]]}, "relaxed": {"symbols": ["Pd", "Pd", "S", "S", "S", "S", "Pd", "Pd", "S", "S", "S", "S", "Pd", "Pd", "S", "S", "S", "S", "Pd", "Pd", "S", "S", "S", "S", "Pd", "Pd", "S", "S", "S", "S", "Pd", "Pd", "S", "S", "S", "S", "Pd", "Pd", "S", "S", "S", "S", "S", "W", "Se", "S", "W", "Se", "S", "W", "Se", "S", "W", "Se", "S", "W", "Se", "S", "W", "Se", "S", "W", "Se", "S", "W", "Se", "S", "W", "Se", "S", "W", "Se", "S", "W", "Se", "S", "W", "Se", "S", "W", "Se", "S", "W", "Se", "S", "W", "Se", "S", "W", "Se", "S", "W", "Se", "S", "W", "Se", "S", "W", "Se", "S", "W", "Se", "S", "W", "Se", "S", "W", "Se", "S", "W", "Se"], "cell": [[11.908437, 0.0, 0.0], [2.489021, 17.553903, 0.0], [0.0, 0.0, 21.798457]], "positions": [[11.982791, 12.540162, 7.68953], [8.406466, 11.279995, 7.681259], [7.964738, 9.081912, 7.019885], [8.854596, 13.481254, 8.303641], [10.573758, 10.832113, 7.013362], [6.23388, 11.743461, 8.32819], [9.56951, 7.523386, 7.685232], [5.996426, 6.263498, 7.677387], [5.548893, 4.061638, 7.028136], [6.435338, 8.475585, 8.287259], [8.164241, 5.815743, 7.017541], [3.827394, 6.715584, 8.305861], [7.156108, 2.507229, 7.686327], [3.581548, 1.253954, 7.685408], [5.628063, 16.606583, 7.021106], [4.028026, 3.461922, 8.314822], [5.745855, 0.798938, 7.022176], [1.404436, 1.720929, 8.310084], [7.234513, 15.043112, 7.680798], [3.660526, 13.791448, 7.688136], [3.209578, 11.592137, 7.028777], [4.117848, 16.001609, 8.314661], [5.823714, 13.337314, 7.020054], [13.400398, 14.250895, 8.335846], [4.818862, 10.0314, 7.680254], [13.157608, 8.773654, 7.680369], [12.703503, 6.572724, 7.033225], [1.695901, 10.983449, 8.316673], [3.412385, 8.321653, 7.014608], [10.991586, 9.236535, 8.31684], [2.405777, 5.012355, 7.677256], [10.738429, 3.757829, 7.684581], [10.290713, 1.55459, 7.034659], [11.181913, 5.961854, 8.316263], [0.994795, 3.311081, 7.0], [8.568337, 4.221508, 8.330179], [-0.00283, -0.000515, 7.683861], [10.816518, 16.296367, 7.689985], [10.375118, 14.096041, 7.026448], [8.770784, 0.949298, 8.321317], [12.985677, 15.843894, 7.025688], [8.641633, 16.751194, 8.325064], [11.928427, 15.17855, 11.55693], [11.492046, 16.969923, 13.093621], [11.930365, 15.174725, 14.791843], [2.288535, 12.885406, 11.559744], [13.748269, 14.678566, 13.091806], [2.287821, 12.884652, 14.78893], [8.7169, 14.423178, 11.569932], [8.274305, 16.211181, 13.094871], [8.716943, 14.412805, 14.789999], [10.98229, 12.120153, 11.551881], [10.53921, 13.916362, 13.088199], [10.982703, 12.124397, 14.789153], [13.242704, 9.826215, 11.568821], [12.801449, 11.625985, 13.0879], [13.242875, 9.835772, 14.794617], [5.500192, 13.653568, 11.552379], [5.059161, 15.443614, 13.089151], [5.502477, 13.649623, 14.787676], [7.770881, 11.355689, 11.560445], [7.322169, 13.154927, 13.086395], [7.767144, 11.363122, 14.790551], [10.022442, 9.063191, 11.57424], [9.588641, 10.863229, 13.0925], [10.029635, 9.072049, 14.798457], [12.302617, 6.785891, 11.564223], [11.849172, 8.573576, 13.097591], [12.294376, 6.778972, 14.792836], [4.551453, 10.593268, 11.557486], [4.110527, 12.390548, 13.086439], [4.552983, 10.600665, 14.792621], [6.819791, 8.30106, 11.584896], [6.37258, 10.101101, 13.094092], [6.812496, 8.307073, 14.798317], [9.08102, 6.022136, 11.555983], [8.637674, 7.80756, 13.103005], [9.082253, 6.012138, 14.791295], [11.345889, 3.725844, 11.55349], [10.902634, 5.521544, 13.08545], [11.343707, 3.72865, 14.787189], [3.600096, 7.552694, 11.57655], [3.157692, 9.340597, 13.099321], [3.600422, 7.543761, 14.797994], [5.86514, 5.254879, 11.551317], [5.420006, 7.044393, 13.096319], [5.866663, 5.250713, 14.788494], [8.128338, 2.957669, 11.562664], [7.687616, 4.757149, 13.085417], [8.131036, 2.966661, 14.790215], [10.402698, 0.671345, 11.560988], [9.952194, 2.466392, 13.087713], [10.393351, 0.677494, 14.794368], [2.649974, 4.491814, 11.55779], [2.209066, 6.285312, 13.094551], [2.651719, 4.489461, 14.789228], [4.919263, 2.193875, 11.561812], [4.472469, 3.992783, 13.085845], [4.914308, 2.204019, 14.793648], [9.675453, 17.4693, 11.569354], [6.736536, 1.704149, 13.095904], [9.670611, 17.466427, 14.795375], [1.7061, 1.42958, 11.579851], [1.257058, 3.230828, 13.090334], [1.700812, 1.4396, 14.796326], [6.454085, 16.704312, 11.556193], [3.524555, 0.939607, 13.096714], [6.452222, 16.701033, 14.79323], [3.230423, 15.937687, 11.570062], [0.305665, 0.176814, 13.099016], [3.238153, 15.936455, 14.793515]]}}, "notes_on_the_results": {"warnings": ["One barrier is too near zero for this method to settle the type of alignment."]}, "run_times": ["r²SCAN+rVV10 relaxation of a free sheet in VASP, on 6×6 k-points (6 atoms): 737 s on 16 vCPUs (Intel Xeon).", "r²SCAN and HSE06 bands of a free sheet in VASP, on 10×8 k-points (6 atoms): 448 s on 16 vCPUs (Intel Xeon).", "r²SCAN bands of a free sheet with spin–orbit coupling in VASP, on 20×16 k-points (6 atoms): 824 s on 16 vCPUs (Intel Xeon).", "r²SCAN+rVV10 relaxation of a free sheet in VASP, on 10×10 k-points (3 atoms): 328 s on 16 vCPUs (Intel Xeon).", "r²SCAN and HSE06 bands of a free sheet in VASP, on 18×18 k-points (3 atoms): 591 s on 16 vCPUs (AMD EPYC).", "r²SCAN bands of a free sheet with spin–orbit coupling in VASP, on 36×36 k-points (3 atoms): 524 s on 16 vCPUs (AMD EPYC).", "r²SCAN+rVV10 search for the stack's spacing in VASP, on 2×2 k-points (111 atoms): 1,632 s on 60 vCPUs (Intel Xeon).", "r²SCAN+rVV10 relaxation of the stack in VASP, on 2×2 k-points (111 atoms): 1,867 s on 60 vCPUs (Intel Xeon).", "r²SCAN+rVV10 energy and dipole of the stack in VASP, on 2×2 k-points (111 atoms): 1,721 s on 60 vCPUs (AMD EPYC).", "r²SCAN+rVV10 energy and dipole of the stack's lower sheet in VASP, on 2×2 k-points (42 atoms): 270 s on 60 vCPUs (Intel Xeon).", "r²SCAN+rVV10 energy and dipole of the stack's upper sheet in VASP, on 2×2 k-points (69 atoms): 2,773 s on 60 vCPUs (AMD EPYC)."]}